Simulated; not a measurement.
{"formula": "LaTcSi", "space_group": "P4/nmm", "property": "electric field gradients and quadrupole couplings", "method": {"name": "r²SCAN", "program": "dft", "known_error": "In our tests on 74 crystals, 83 quadrupole couplings of various elements lay typically 10% from the measured ones, and within 25% four times in five, though small ones can be far off."}, "notes": ["The gradients are for atoms at rest. Vzz is the tensor's principal value of largest size. A coupling is the size of eQVzz/h, for the isotope's tabulated quadrupole moment Q (Stone, IAEA, INDC(NDS)-0833, 2021)."], "caution": "Some of these results are doubtful; see the notes after them.", "values": {"sites": {"La": {"Vzz_1e21_V_per_m2": -4.23, "asymmetry": 0.0, "Vzz_axis": "along c (towards a neighbouring Si)", "isotope": "139La", "quadrupole_coupling_size_MHz": 21.1, "highest_NQR_line_MHz": 4.52}, "Tc": {"Vzz_1e21_V_per_m2": 15.6, "asymmetry": 0.0, "isotope": "99Tc", "quadrupole_coupling_size_MHz": 48.5, "highest_NQR_line_MHz": 8.09}, "Si": {"Vzz_1e21_V_per_m2": 0.09, "asymmetry": 0.0}}}, "structure": {"origin_choice": 2, "cell": {"a": 4.425, "c": 6.734}, "sites": [["La", "2c", 0.25, 0.25, 0.309], ["Tc", "2a", 0.75, 0.25, 0], ["Si", "2c", 0.25, 0.25, 0.8366]], "relaxed_in": "r²SCAN", "starting_structure": "a calculated one from the Open Quantum Materials Database"}, "ground_state": {"method": "r²SCAN", "program": "dft", "energy_above_hull_meV_per_atom": 0, "magnetic_order": "none"}, "notes_on_the_results": {"notes": ["At Tc and Si, a coarser mesh of k-points may change the gradient by up to a quarter, or by 0.04 × 10²¹ V/m² where it is small."]}, "run_times": {"this_property": ["r²SCAN single point with electric field gradients (6 atoms, 3,042 k-points): 16 s on 16 vCPUs (Intel Xeon).", "r²SCAN single point with electric field gradients (6 atoms, 1,400 k-points): 46 s on 4 vCPUs (Intel Xeon).", "Together these used 7.3 vCPU-minutes."]}}